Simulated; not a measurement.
{"property": "segregation of a dopant, solute or vacancy to a planar fault", "host": "Ir", "host_structure": "fcc", "fault": "coherent twin boundary on (1 1 1)", "guest": "Sc on a site of Ir", "series": ["Guests on sites of Ir at the coherent twin boundary on (1 1 1) in fcc Ir"], "definition": "A segregation energy is that of the cell with the guest at a site, less that with it at the reference, 8.9 Å from the fault's middle. A negative one means that the fault binds the guest.", "method": "r²SCAN, with plane waves and PAW, in a fixed periodic cell of 192 sites, in which the faults lie 18 Å apart and the guest 9.4 Å from its images. The learned potential PET-MAD, which knows no charge, relaxed 15 starts, with the guest or its neighbours pushed off each site. r²SCAN relaxed every atom, from each ideal site, keeping each start's symmetry. The plane waves faded out smoothly about a cutoff of 570 eV, with Gaussian smearing of 0.2 eV, and energies are taken to zero width. It was relaxed on 4×4×1 k-points, and its energy is on 7×7×2. The DFT code's search for lower electronic states ran on each final structure, on the coarser mesh, and included magnetic ones. PBEsol and RPBE repeated the main sites as single points on r²SCAN's structures, at 330 and 330 eV. The structures were scaled by 0.996 for PBEsol and 1.011 for RPBE, which brings the pure host to that functional's own volume. There is no spin–orbit coupling, and no vibration or temperature. Neighbours are listed out to 3.32 Å, or to 1.22 times the nearest one's distance if that is more.", "known_errors": "No segregation energy has been checked directly. The changes that they imply in an intrinsic fault's energy missed their check against four measured alloys of Cu and Ag, with 5 to 10% of solute: all fell, as measured, but the median error was 75% (8 mJ/m²), and the three of Cu fell too far. Wider or longer cells, or denser k-meshes, moved the energies of ten substitutional solutes in nonmagnetic elemental metals by 0.005 eV (5%) on average, and at most by 0.02. Larger cells weren't tried in compounds. A search with three times the starts and no symmetry changed one of 13 cases drawn at random, none of them an interstitial, by over 0.01 eV. That was Ni in TiN, by 0.06, which can leave its site in several directions. A metal's expansion is an estimate, corrected by the finer mesh's stress and a guessed stiffness, and can differ by 0.05 Å from its relaxed structure's.", "doubts": ["Some of these results are doubtful; see the notes after them."], "segregation_energy_on_the_site_nearest_the_fault's_middle_eV": {"r2SCAN": -0.124, "PBEsol": -0.131, "RPBE": -0.117}, "agreement": "The methods agree on the sign. They span 0.014, or 11% of their mean size.", "lowest_site_near_the_fault": {"height_ang": -2.23, "segregation_energy_eV": {"r2SCAN": -0.181, "PBEsol": -0.158, "RPBE": -0.149}}, "sites": [{"height_ang": 0.0, "segregation_energy_eV": {"r2SCAN": -0.124, "PBEsol": -0.131, "RPBE": -0.117}, "r2SCAN": {"without_the_guest": {"stacking": "hexagonal", "neighbours_ang": "6 Ir at 2.719, 6 Ir at 2.727", "bader_charge_e": -0.02}, "neighbours_ang": "6 Ir at 2.734, 6 Ir at 2.740", "move_off_the_site_ang": 0.0, "bader_charge_e": 1.59, "segregation_on_the_coarser_mesh_eV": -0.137}}, {"height_ang": -2.23, "segregation_energy_eV": {"r2SCAN": -0.181, "PBEsol": -0.158, "RPBE": -0.149}, "r2SCAN": {"without_the_guest": {"stacking": "cubic", "neighbours_ang": "3 Ir at 2.710, 6 Ir at 2.719, 3 Ir at 2.727", "bader_charge_e": 0.01}, "neighbours_ang": "6 Ir at 2.724, 3 Ir at 2.732, 3 Ir at 2.763", "move_off_the_site_ang": 0.04, "bader_charge_e": 1.6, "segregation_on_the_coarser_mesh_eV": -0.171}}, {"height_ang": -4.44, "segregation_energy_eV": {"r2SCAN": 0.051}, "r2SCAN": {"without_the_guest": {"stacking": "cubic", "neighbours_ang": "3 Ir at 2.710, 9 Ir at 2.720", "bader_charge_e": 0.0}, "neighbours_ang": "6 Ir at 2.727, 6 Ir at 2.737", "move_off_the_site_ang": 0.01, "bader_charge_e": 1.6, "segregation_on_the_coarser_mesh_eV": 0.044}}, {"height_ang": -6.66, "segregation_energy_eV": {"r2SCAN": 0.038}, "r2SCAN": {"without_the_guest": {"stacking": "cubic", "neighbours_ang": "12 Ir at 2.720", "bader_charge_e": 0.0}, "neighbours_ang": "6 Ir at 2.727, 3 Ir at 2.741, 3 Ir at 2.747", "move_off_the_site_ang": 0.0, "bader_charge_e": 1.6, "segregation_on_the_coarser_mesh_eV": 0.049}}, {"height_ang": -8.88, "role": "the reference", "stands_at_eV": 0.0, "r2SCAN": {"without_the_guest": {"stacking": "cubic", "neighbours_ang": "12 Ir at 2.719", "bader_charge_e": 0.0}, "neighbours_ang": "6 Ir at 2.727, 6 Ir at 2.742", "move_off_the_site_ang": 0.0, "bader_charge_e": 1.6}}], "change_in_the_fault's_energy_for_each_percent_of_those_sites_mJ_per_m2": {"about": "It's an estimate for dilute guests spread at random, with no segregation. One part sums the energies on the 5 atomic planes of Ir nearest the fault, and is uncertain by about 4.8, from the reference alone. The other is from the fault's own stress, as each per cent changes the lattice by +0.07%, taken as alike along all axes.", "r2SCAN": -10.3, "its_parts": {"from_the_sites": -9.6, "from_the_lattice": -0.6}}, "relaxation_volume_at_the_reference_from_the_cell's_pressure_r2SCAN_ang3": 3.0, "clean_fault_r2SCAN": {"energy_mJ_per_m2": 203, "expansion_along_the_normal_ang": 0.0, "volume_for_each_site_ang3": 14.22}, "perfect_crystal_r2SCAN": {"space_group": "Fm-3m (225)", "unstrained_cell_to_which_the_indices_refer": {"a_ang": 3.845, "b_ang": 3.845, "c_ang": 3.845, "alpha": 90.0, "beta": 90.0, "gamma": 90.0}, "bulk_modulus_at_fixed_shape_and_sites_GPa": 377}, "structures_r2SCAN": {"about": "The atoms are those nearest the guest, in Å from it, with z along the fault's normal.", "cell_ang": [[8.157, -4.709, 0.0], [0.0, 9.419, 0.0], [0.0, 0.0, 35.528]], "at_a_height_of_0.0_ang": ["Sc 0.000 0.000 0.000", "Ir -1.366 0.789 -2.233", "Ir -1.366 0.789 2.233", "Ir 0.000 -1.578 -2.233", "Ir 0.000 -1.578 2.233", "Ir 1.366 0.789 -2.233", "Ir 1.366 0.789 2.233", "Ir 1.369 2.374 0.000", "Ir 2.740 -0.002 0.000", "Ir -1.371 -2.372 0.000", "Ir 1.371 -2.372 0.000", "Ir -2.740 -0.002 0.000", "Ir -1.369 2.374 0.000", "Ir -2.708 -1.564 -2.223", "Ir -2.708 -1.564 2.223", "Ir 2.708 -1.564 -2.223", "Ir 2.708 -1.564 2.223", "Ir 0.000 3.127 -2.223", "Ir 0.000 3.127 2.223", "Ir -1.358 -0.784 -4.437", "Ir -1.358 -0.784 4.437", "Ir 0.000 1.568 -4.437", "Ir 0.000 1.568 4.437", "Ir 1.358 -0.784 -4.437", "Ir 1.358 -0.784 4.437", "Ir -4.077 -2.354 0.000", "Ir 0.000 4.708 0.000", "Ir 4.077 -2.354 0.000", "Ir 4.077 0.787 -2.233", "Ir 4.077 0.787 2.233"], "at_the_reference": ["Sc 0.000 0.000 0.000", "Ir 1.364 2.362 0.000", "Ir 2.727 0.000 0.000", "Ir -1.364 -2.362 0.000", "Ir 1.364 -2.362 0.000", "Ir -2.727 0.000 0.000", "Ir -1.364 2.362 0.000", "Ir 1.369 0.791 -2.241", "Ir -1.369 -0.791 2.241", "Ir 1.369 -0.791 2.241", "Ir 0.000 -1.581 -2.241", "Ir 0.000 1.581 2.241", "Ir -1.369 0.791 -2.241", "Ir 2.710 1.565 2.213", "Ir -2.710 -1.565 -2.213", "Ir 0.000 -3.129 2.213", "Ir 2.710 -1.565 -2.213", "Ir -2.710 1.565 2.213", "Ir 0.000 3.129 -2.213", "Ir 4.078 2.355 0.000", "Ir 0.000 4.709 0.000", "Ir 4.078 -2.355 0.000", "Ir 2.721 -3.139 2.223", "Ir 1.358 -3.926 -2.223", "Ir -1.358 3.926 2.223", "Ir -2.721 3.139 -2.223", "Ir 1.359 0.784 4.447", "Ir -1.359 -0.784 -4.447", "Ir 0.000 -1.569 4.447", "Ir 1.359 -0.784 -4.447"]}, "notes_on_the_results": {"doubts": ["The two farthest sites differ by 0.038 eV, or 21% of the largest energy near the fault, so the reference is that uncertain."]}, "run_times": ["r²SCAN relaxation of the perfect crystal, in the DFT code (1 atoms): 14 s on 8 vCPUs (AMD EPYC).", "r²SCAN relaxation of a fault, with single points of it and of the perfect crystal, in the DFT code, in which at least one calculation stopped for want of memory (16 atoms): 831 s on 16 vCPUs (AMD EPYC).", "a search of a guest's sites and forms on the learned potential PET-MAD (192 atoms): 67 s on 16 vCPUs (AMD EPYC).", "r²SCAN runs of the wide cell without a guest, in the DFT code (192 atoms): 142 s on 16 vCPUs (AMD EPYC).", "r²SCAN runs of the wide cell without a guest, in the DFT code (192 atoms): 569 s on 32 vCPUs (AMD EPYC).", "r²SCAN relaxation and single point of a guest at one site, in the DFT code, 5 runs (192 atoms): 2,041 to 4,338 s each on 32 vCPUs (AMD EPYC, Intel Xeon).", "PBEsol search for the perfect crystal's volume, in the DFT code (1 atoms): 5 s on 8 vCPUs (AMD EPYC).", "PBEsol single points on r²SCAN's structures, in the DFT code, 3 runs (192 atoms): 779 to 1,753 s each on 16 vCPUs (AMD EPYC).", "RPBE search for the perfect crystal's volume, in the DFT code (1 atoms): 4 s on 8 vCPUs (AMD EPYC).", "RPBE single points on r²SCAN's structures, in the DFT code, 3 runs (192 atoms): 839 to 1,708 s each on 16 vCPUs (AMD EPYC)."]}